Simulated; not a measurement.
{"formula": "Li2HfO3", "space_group": "C2/c", "property": "point defect", "of": {"defect": "Nd on Li's site", "site": ["Li", "4e", 0, 0.2407, 0.25]}, "method": {"name": "r²SCAN supercell at one k-point, searched from several starting structures in PBEsol, corrected for its size, and set against HSE06's band edges, with the 4f electrons of Nd held in the core, as many as Nd³⁺ has", "program": "VASP 6.6.1, with our DFT code for the band edges and the permittivity, and pydefect 0.10.1 for the correction", "known_error": "This sort of defect wasn't checked systematically, but donors' levels deeper than 0.1 eV were 0.4 eV from measured ones on average, and anion vacancies' 0.6 eV; any level at which the 4f shell of Nd gains or loses an electron is missing, and so is any charge that needs one; formation energies were 0.5 eV off for Schottky and Frenkel pairs, nearly all in halides, and a like calculation of neutral oxygen vacancies was 0.8 eV off."}, "notes": ["The remaining notes are on the crystal's structure and ground state.", "The gap in r²SCAN is typically 20 to 30% too narrow, by our tests."], "caution": "Some of these results are doubtful; see the notes after them.", "structure": {"cell": {"a": 5.363, "b": 8.967, "c": 5.359, "beta": 112.29}, "sites": [["Li", "4e", 0, 0.2407, 0.25], ["Li", "4e", 0, 0.9249, 0.25], ["Hf", "4e", 0, 0.5913, 0.25], ["O", "4c", 0.25, 0.25, 0], ["O", "8f", 0.2298, 0.4243, 0.5135]], "relaxed_in": "r²SCAN", "starting_structure": "a calculated one from the Materials Cloud three-dimensional crystals database, as copied in the data set Massive Atomic Diversity"}, "values": {"host_band_gap_eV": 6.02, "stable_charges": [2, 1, 0, -1, -2, -3], "transition_levels": [{"charges": "+2/+1", "above_valence_band_eV": 5.07, "below_conduction_band_eV": 0.95}, {"charges": "+1/0", "above_valence_band_eV": 5.26, "below_conduction_band_eV": 0.76}, {"charges": "0/-1", "above_valence_band_eV": 5.66, "below_conduction_band_eV": 0.35}, {"charges": "-1/-2", "above_valence_band_eV": 5.67, "below_conduction_band_eV": 0.35}, {"charges": "-2/-3", "above_valence_band_eV": 5.93, "below_conduction_band_eV": 0.08}], "formation_energy_with_fermi_level_at_valence_band_top_eV": {"+2": -6.8, "+1": -1.73, "0": 3.53, "-1": 9.19, "-2": 14.86, "-3": 20.8, "-4": 26.98}, "formation_energy_with_fermi_level_in_mid_gap_eV": -0.78, "growth_for_these_energies": {"favours_the_defect": "most", "chemical_potentials_from_elements_at_0_K_eV": {"Nd": -0.22, "Li": -0.16}, "in_equilibrium_with": ["solid Li₆Hf₂O₇ from the Materials Project", "solid Hf₆O (structure by analogy)", "solid Nd₂Hf₂O₇ from the Materials Project"]}, "unpaired_electrons_outside_4f_shells": {"+2": 0, "+1": 1, "0": 0, "-1": null, "-2": null, "-3": 1}, "capture_of_a_carrier": {"charge_before": 1, "captures": "hole", "zero_phonon_line_eV": 5.07, "relaxation_energy_eV": 1.06, "mean_phonon_energy_meV": 60, "huang_rhys_factor": 17.6, "classical_barrier_to_nonradiative_capture_eV": 3.8, "emission_peak_if_radiative_eV": 4.01, "emission_width_at_300_K_eV": 0.66}}, "ground_state": {"method": "r²SCAN", "program": "our DFT code", "energy_above_hull_meV_per_atom": 0, "magnetic_order": "none"}, "notes_on_the_results": {"notes": ["Charges from +2 to −4 were calculated, in a supercell of 96 atoms whose images lie 10.7 Å apart. There, at one mean-value k-point, away from Γ, VASP relaxed 29 defect structures with PBEsol, and then, with r²SCAN, the best at each charge that the defect held. A relaxation stops, often at its first step in the second functional, once it is predicted to gain under 4 meV more in the first or 8 meV in the second, and that gain is counted. One that runs out of steps may have up to 50 meV left. The size correction (after Kumagai and Oba) uses a static permittivity of 19 to 47 by axis. Of two sites it is on the one that is lowest at a charge of +2, by 0.31 eV in PBEsol. Its other charges were started only there, and on another site its levels may differ.", "Aligned by the mean electrostatic potential, HSE06's valence-band top lies 0.75 eV below r²SCAN's, and its conduction-band bottom 0.30 eV above r²SCAN's, whose gap is 4.97 eV with the supercell's settings. These values leave out spin–orbit coupling, which narrows the ground state's gap by 0.02 eV. Unless it is said below, a deep level stays put while those edges move, so its depth changes by that edge's shift.", "At a charge of +2, it has 6 O at 2.22 to 2.35 Å, where Li had 6 O at 2.12 to 2.23 Å. At a charge of +1, with one unpaired electron and 82% of the atoms' spin on one Nd and two Hf, it has 6 O at 2.22 to 2.46 Å, where Li had 6 O at 2.12 to 2.23 Å. At a charge of 0, it has 6 O at 2.24 to 2.52 Å, where Li had 6 O at 2.12 to 2.23 Å. At a charge of −1, with one unpaired electron and 77% of the atoms' spin on one Nd and two Hf, it has 6 O at 2.28 to 2.52 Å, where Li had 6 O at 2.12 to 2.23 Å. At a charge of −2, it has 6 O at 2.30 to 2.50 Å, where Li had 6 O at 2.12 to 2.23 Å.", "At a charge of +1 the defect can capture a hole from the valence-band top, which frees 5.07 eV. The atoms then move, by 2.9 amu^½ Å in mass-weighted distance, and give 1.06 eV to phonons, so the emission peaks at 4.01 eV. Of that relaxation, 0.42 eV is the correction for the cell's size, mostly for the ions' polarisation beyond it. The motion and its forces are only those within the cell. By the forces that set off that motion, the phonons' mean energy is 60 meV, and so the Huang–Rhys factor is 18. That makes the band 0.59 eV wide at half its height in the cold, and 0.66 eV at 300 K. The two states' parabolas cross 3.8 eV up, which is the classical barrier to capture without light. Any error in HSE06's gap passes into these energies. Stiff modes rule the phonons' mean energy, so the Huang–Rhys factor is a lower bound. This isn't the light of a transition within Nd's own d or f shells, which wasn't calculated. The hole is taken from its band's edge, though by this method it first traps itself in this crystal, by 0.77 eV, which would lower the zero-phonon line by as much. In our tests in GaN, this method's emission peaks were 0.15 to 0.9 eV too low.", "The spin isn't settled, since with three unpaired electrons the charge of −1 lies only about 0.13 eV higher than with one; and with two unpaired electrons the charge of −2 lies only about 0.09 eV higher than with none. The 4f electrons of Nd are held in the core, so any band edge, level or trapping that they would bring is left out. That near the conduction-band bottom, and at so high a charge, (−2/−3) may not lie in the gap at all, given the error of the correction for the cell's size.", "O₂ is taken as no richer than at 1000 K and 1 bar, and all else is at 0 K. With the Fermi level less than 3.40 eV above the valence-band top its energy is below zero, so it would form until it had pushed the Fermi level back.", "At a charge of −4, where it isn't stable, the last carriers may be the band's own, which only so small a cell holds near the defect. The level (−2/−3) lies inside r²SCAN's own conduction band, and would leave the gap if it moved with that edge to HSE06's. By this method, the last electron at a charge of −1, −2 and −3 is bound hardly more deeply, if at all, than one that traps itself in the perfect crystal, which gains 0.32 eV with its self-interaction avoided. So it may belong or pass to the host, and those charges may not be stable. The charges +1 and −1 are stable by 0.09 eV at most, which is within this method's error, so they may not all be stable. Its structure at a charge of −3 isn't described here, and may differ by bonds that are broken or made. Each charge's spin was chosen at a k-point that splits degenerate levels, and in PBEsol unless another came close there, so a higher one may be the true one. Only the nearest neighbours are listed, so longer bonds may be left out. HSE06 often makes so wide a gap too narrow, by a few tenths of an eV or, in the widest, by over 2 eV, so levels may lie further from one edge or both than is given, and one just inside the true gap may be missed. The edges' error also passes into the formation energies of charged states, and of those with a shallow or localised carrier."]}, "run_times": {"this_property": ["Our DFT code, r²SCAN single point (12 atoms, 84 k-points): 6 s on 4 vCPUs (Intel Xeon 6975P-C).", "Our DFT code, HSE06 single point with band energies (12 atoms, 60 k-points, bands at 3 k-points): 42 s on 16 vCPUs (Intel Xeon).", "Our DFT code, r²SCAN single point with band energies (12 atoms, 180 k-points, bands at 4 k-points): 26 s on 4 vCPUs (Intel Xeon 6975P-C).", "Our DFT code, r²SCAN DFPT Γ-point phonons, permittivity and Born charges with their ground state (12 atoms, 84 k-points, further k-points of its own for the field's response): 33 s on 4 vCPUs (AMD EPYC 9R45).", "pydefect, finite-size charge corrections, 34 runs: 2 to 5 s each on 4 vCPUs, summing to 91 s.", "Its runs, timed or not, include those on the perfect crystal, and any on an element, but not those behind its hull of competing phases."]}}